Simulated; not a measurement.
{"formula": "CaGeTe2", "space_group": "P4/mmm", "property": "relaxed structure and formation energy", "method": {"name": "r²SCAN+rVV10", "program": "dft"}, "notes": ["A learned potential took the relaxation's first steps, and DFT finished it. No distortion of lower symmetry was looked for, except any that an order of spins or orbitals brings, so the crystal may be unstable against one.", "The values with spin–orbit coupling rest on a further run, with no atom moved. All the others leave it out.", "The hull is built from a list of measured and predicted phases of these elements, in the same method. Most of those were relaxed by a learned potential and then loosely by DFT, which in a few left the potential's cell as it was.", "A label such as Te1 counts that element's sites, in the structure's order.", "The formation energy is relative to fcc Ca, diamond Ge and trigonal Te.", "Without spin–orbit coupling, a narrow gap in r²SCAN+rVV10 of a compound of Sb, Te, Hg or Tl can be too wide as well as too narrow.", "With spin–orbit coupling a gap in r²SCAN+rVV10 is usually too narrow, so it needn't be nearer the real one than the gap without."], "structure": {"cell": {"a": 4.356, "c": 6.191}, "sites": [["Ca", "1a", 0, 0, 0], ["Ge", "1d", 0.5, 0.5, 0.5], ["Te", "1b", 0, 0, 0.5], ["Te", "1c", 0.5, 0.5, 0]], "relaxed_in": "r²SCAN+rVV10", "before_relaxation": {"source": "a calculated one from the Open Quantum Materials Database", "space_group": "P4/mmm", "cell": {"a": 4.4, "c": 6.242}, "sites": [["Ca", "1a", 0, 0, 0], ["Ge", "1d", 0.5, 0.5, 0.5], ["Te", "1b", 0, 0, 0.5], ["Te", "1c", 0.5, 0.5, 0]]}}, "values": {"formation_energy_eV_per_atom": -0.916, "energy_above_hull_meV_per_atom": 82, "cohesive_energy_eV_per_atom": 3.74, "band_gap_eV": 0.74, "gap_is_direct": true, "least_direct_gap_eV": 0.74, "density_g_per_cm3": 5.2, "volume_Å3_per_atom": 29.37, "magnetic_order": "none", "formation_energy_with_spin_orbit_eV_per_atom": -0.908, "band_gap_with_spin_orbit_eV": 0.64, "least_direct_gap_with_spin_orbit_eV": 0.64, "dimensions_of_bonding": 3, "is_polar": false, "nearest_neighbours_Å": {"Ca–Te": 3.08, "Ge–Te": 3.08}, "neighbours": {"Ca": "6 Te (4 at 3.08 and 2 at 3.10 Å) [CaTe₆ octahedron]", "Ge": "6 Te (4 at 3.08 and 2 at 3.10 Å) [GeTe₆ octahedron]", "Te1": "4 Ge at 3.08 Å and 2 Ca at 3.10 Å", "Te2": "4 Ca at 3.08 Å and 2 Ge at 3.10 Å"}, "lowest_mixture_of_other_formulas": [{"formula": "CaTe", "space_group": "Fm-3m", "share_of_atoms": 0.5, "formation_energy_eV_per_atom": -1.927, "structure_is_from": "the Materials Project"}, {"formula": "GeTe", "space_group": "R-3m", "share_of_atoms": 0.5, "formation_energy_eV_per_atom": -0.069, "structure_is_from": "Alexandria"}], "energy_above_that_mixture_meV_per_atom": 82}, "notes_on_the_results": {"notes": ["Through its 6 Te, Ca shares edges with 4 Ca and 8 Ge, and corners with 6 Ca (Ca–Te–Ca 180°). Through its 6 Te, Ge shares edges with 8 Ca and 4 Ge, and corners with 6 Ge (Ge–Te–Ge 180°).", "Another structure of this formula, one from Alexandria in space group Pm, lies 35 meV per atom below the crystal. That structure has a formation energy of −0.951 eV per atom and 30.5 Å³ per atom, and is listed with 4 atoms in its primitive cell. On its own mesh of k-points, that structure's gap is 1.1 eV in r²SCAN+rVV10.", "No moments survive from a start with parallel spins.", "The band gap is direct, at R."], "on_the_method": {"known_error": "On compounds with a large volume per atom in our tests, it missed measured formation enthalpies by 0.06 eV per atom and volumes by 1.7% on average. Its competing phases and elements may have used any of our builds. Put on one zero, their energies agreed within 0.13 meV per atom in nine of ten, but about one magnetic run in fifty ended in another state."}}, "run_times": {"relaxation_and_ground_state": ["The learned potential PET-MAD, first guess at the structure, which DFT may not use (4 atoms): 10 s on 4 vCPUs (Intel Xeon).", "r²SCAN+rVV10 single point, 2 runs (4 atoms): 9 s (72 k-points, spin-polarised) and 10 s (96 k-points) on 4 vCPUs (Intel Xeon).", "r²SCAN+rVV10 relaxation, 2 runs (4 atoms, 5 steps): 16 s (72 k-points) and 20 s (288 k-points) on 4 vCPUs (Intel Xeon).", "r²SCAN+rVV10 single point with band energies, 2 runs (4 atoms, 245 k-points): 8 s (bands at 27 k-points) and 12 s (bands at 100 k-points) on 4 vCPUs (Intel Xeon).", "r²SCAN+rVV10+SOC single point with band energies (4 atoms, 96 k-points, bands at 10 k-points): 21 s on 4 vCPUs (Intel Xeon).", "r²SCAN+rVV10+SOC single point with band energies (4 atoms, 96 k-points, with a search for the band edges over many further k-points): 16 s on 16 vCPUs (Intel Xeon).", "Together these used 11 vCPU-minutes."]}}